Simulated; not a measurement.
{"series": "added H (2 for each (1×1) cell), on bare fcc (100) faces of the class: metal", "what_changes": "the material, and with it the slab's cell and thickness", "about": "These values are gathered from the members' own records, and the series may have further members that aren't given here. A pair of members is compared in the methods that have both. The methods disagree on it if two put it in opposite orders, each by more than any stated margin, and it's otherwise too close to tell if one is within that margin. Signs are counted likewise. A percentage is null where the mean size is within the margin. Agreement between methods doesn't show that they're right.", "quantities": [{"quantity": "the mean energy of 1/2 H₂(g) → H(surface), in eV", "methods_and_checks": ["r²SCAN+rVV10, on the lowest structures that a search on learned potentials and DFT's relaxations found. A mean or a change counts from the starting surface. RPBE and rev-vdW-DF2 are single points on the r²SCAN+rVV10 structures and lattice, and of those only rev-vdW-DF2 has dispersion. The cell keeps the untreated lattice, so a modified layer can be strained. Energies have no zero-point, thermal or spin–orbit terms, and none is a barrier. Against measurements, r²SCAN+rVV10 overbound atoms on metals by a mean 12% of their bonds (28% for halogens), where RPBE erred by 5%, and its shifts of levels were off by 38%. Both missed our marks."], "members": [{"member": "bare Ag(100), at 24.1 per nm²", "note": "Back bonds broken in the cell: 44. Added atoms that lie beneath a neighbour: 12. Atoms other than H, N, O, S and halogens that lie over 1.2 Å from the starting places that they best match: 12 Ag (up to 2.0 Å). With so many moved, another matching of the atoms could give far fewer broken and new bonds. New bonds among the surface's own atoms: 16 Ag–Ag.", "r²SCAN+rVV10": 0.31, "RPBE": 0.48, "rev-vdW-DF2": 0.38}, {"member": "bare Al(100), at 25.1 per nm²", "note": "Back bonds broken in the cell: 22. Added atoms that lie beneath a neighbour: 7. Atoms other than H, N, O, S and halogens that lie over 1.2 Å from the starting places that they best match: 5 Al (up to 2.8 Å; 1 lifted by over 1.5 Å, and at most 2.8).", "r²SCAN+rVV10": -0.02, "RPBE": 0.15, "rev-vdW-DF2": 0.02}, {"member": "bare Au(100), at 23.8 per nm²", "note": "Back bonds broken in the cell: 32. Added atoms that lie beneath a neighbour: 4. Atoms other than H, N, O, S and halogens that lie over 1.2 Å from the starting places that they best match: 6 Au (up to 2.9 Å; 3 lifted by over 1.5 Å, and at most 2.6). New bonds among the surface's own atoms: 2 Au–Au.", "r²SCAN+rVV10": 0.25, "RPBE": 0.4, "rev-vdW-DF2": 0.3}, {"member": "bare Ir(100), at 27.2 per nm²", "note": "The added atoms lie on the surface, and break none of its back bonds.", "r²SCAN+rVV10": -0.58, "RPBE": -0.3, "rev-vdW-DF2": -0.44}, {"member": "bare Pd(100), at 26.4 per nm²", "note": "Back bonds broken in the cell: 0. Added atoms that lie beneath a neighbour: 12. Its own record lists a doubt.", "r²SCAN+rVV10": -0.38, "RPBE": -0.17, "rev-vdW-DF2": -0.3}, {"member": "bare Rh(100), at 27.9 per nm²", "note": "The added atoms lie on the surface, and break none of its back bonds. Its own record lists a doubt.", "r²SCAN+rVV10": -0.47, "RPBE": -0.19, "rev-vdW-DF2": -0.36}], "agreement": {"margin": 0.03, "all methods": {"on_each_member's_sign": {"agree": 5, "disagree": 0, "too_close_to_tell": 1}, "on_each_pair's_order": {"agree": 14, "disagree": 0, "too_close_to_tell": 1}}, "RPBE against r²SCAN+rVV10": {"on_each_member's_sign": {"agree": 5, "disagree": 0, "too_close_to_tell": 1}, "on_each_pair's_order": {"agree": 14, "disagree": 0, "too_close_to_tell": 1}, "mean_difference": 0.21, "mean_absolute_difference_as_percent_of_the_mean_size": 62.7, "mean_absolute_difference_in_changes_between_members_as_percent_of_their_mean_size": 14.6}, "rev-vdW-DF2 against r²SCAN+rVV10": {"on_each_member's_sign": {"agree": 5, "disagree": 0, "too_close_to_tell": 1}, "on_each_pair's_order": {"agree": 15, "disagree": 0}, "mean_difference": 0.0817, "mean_absolute_difference_as_percent_of_the_mean_size": 24.4, "mean_absolute_difference_in_changes_between_members_as_percent_of_their_mean_size": 9.9}}}, {"quantity": "the change of the work function, in eV", "methods_and_checks": [{"for": ["bare Ag(100), at 24.1 per nm²", "bare Al(100), at 25.1 per nm²", "bare Au(100), at 23.8 per nm²", "bare Pd(100), at 26.4 per nm²"], "about": "r²SCAN+rVV10, on the lowest structures that a search on learned potentials and DFT's relaxations found. A mean or a change counts from the starting surface. RPBE and rev-vdW-DF2 are single points on the r²SCAN+rVV10 structures and lattice, and of those only rev-vdW-DF2 has dispersion. The cell keeps the untreated lattice, so a modified layer can be strained. Energies have no zero-point, thermal or spin–orbit terms, and none is a barrier. Against measurements, r²SCAN+rVV10 overbound atoms on metals by a mean 12% of their bonds (28% for halogens), where RPBE erred by 5%, and its shifts of levels were off by 38%. Both missed our marks. A rebuilt layer's shift of levels depends on the structure that its search ended in, which all the methods share. In 76 such layers a second search moved it by a mean 22% (0.24 eV) in r²SCAN+rVV10, and by up to 2 eV, with a change of sign. It moved 78 plain overlayers' shifts by a mean 4%, and seven of those by 0.05 to 0.5 eV."}, {"for": ["bare Ir(100), at 27.2 per nm²", "bare Rh(100), at 27.9 per nm²"], "about": "r²SCAN+rVV10, on the lowest structures that a search on learned potentials and DFT's relaxations found. A mean or a change counts from the starting surface. RPBE and rev-vdW-DF2 are single points on the r²SCAN+rVV10 structures and lattice, and of those only rev-vdW-DF2 has dispersion. The cell keeps the untreated lattice, so a modified layer can be strained. Energies have no zero-point, thermal or spin–orbit terms, and none is a barrier. Against measurements, r²SCAN+rVV10 overbound atoms on metals by a mean 12% of their bonds (28% for halogens), where RPBE erred by 5%, and its shifts of levels were off by 38%. Both missed our marks."}], "members": [{"member": "bare Ag(100), at 24.1 per nm²", "r²SCAN+rVV10": 0.1, "RPBE": 0.1, "rev-vdW-DF2": 0.02}, {"member": "bare Al(100), at 25.1 per nm²", "r²SCAN+rVV10": -0.05, "RPBE": 0.02, "rev-vdW-DF2": 0.05}, {"member": "bare Au(100), at 23.8 per nm²", "r²SCAN+rVV10": -0.11, "RPBE": -0.07, "rev-vdW-DF2": -0.22}, {"member": "bare Ir(100), at 27.2 per nm²", "r²SCAN+rVV10": -1.22, "RPBE": -1.12, "rev-vdW-DF2": -1.21}, {"member": "bare Pd(100), at 26.4 per nm²", "note": "Its own record lists a doubt.", "r²SCAN+rVV10": 0.18, "RPBE": 0.13, "rev-vdW-DF2": 0.1}, {"member": "bare Rh(100), at 27.9 per nm²", "note": "Its own record lists a doubt.", "r²SCAN+rVV10": -0.22, "RPBE": -0.19, "rev-vdW-DF2": -0.35}], "agreement": {"margin": 0.03, "all methods": {"on_each_member's_sign": {"agree": 4, "disagree": 1, "too_close_to_tell": 1}, "on_each_pair's_order": {"agree": 13, "disagree": 0, "too_close_to_tell": 2}}, "RPBE against r²SCAN+rVV10": {"on_each_member's_sign": {"agree": 5, "disagree": 0, "too_close_to_tell": 1}, "on_each_pair's_order": {"agree": 14, "disagree": 0, "too_close_to_tell": 1}, "mean_difference": 0.0317, "mean_absolute_difference_as_percent_of_the_mean_size": 15.4, "mean_absolute_difference_in_changes_between_members_as_percent_of_their_mean_size": 12.1}, "rev-vdW-DF2 against r²SCAN+rVV10": {"on_each_member's_sign": {"agree": 4, "disagree": 1, "too_close_to_tell": 1}, "on_each_pair's_order": {"agree": 14, "disagree": 0, "too_close_to_tell": 1}, "mean_difference": -0.0483, "mean_absolute_difference_as_percent_of_the_mean_size": 27.1, "mean_absolute_difference_in_changes_between_members_as_percent_of_their_mean_size": 18.8}}}]}